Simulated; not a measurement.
{"formula": "MnAlO(PO4)", "space_group": "P2_1/c", "property": "magnetic ordering temperature, exchange couplings and magnons", "method": {"name": "r²SCAN+U (U = 1.7 eV on Mn) fit to collinear orders' energies, with a classical Monte Carlo", "program": "The DFT code and UppASD 6.0.2", "known_error": "On oxides and fluorides with a U it was mostly too low, and came within a quarter of the measured ordering temperature for 7 of 9 in our first test but only 1 of 11 in a second, where it gave 0.1 to 2 times the measured one, and it was far too high for a ferromagnetic iodide."}, "notes": ["These values belong to the calculated collinear order, which may well not be the real one, and another order would have others.", "The couplings are from the energies of collinear orders, with the relaxed crystal held. 14 runs were made, in cells of up to 64 atoms. The k-meshes have 12 to 24 points.", "The model leaves out anisotropy, which can hold a collinear order against a small gain.", "The Curie–Weiss temperature is much rougher than an ordering temperature, and can have the wrong sign where couplings compete.", "A coupling's neighbours are the number of such pairs that an atom of its first site has, on average.", "With the same couplings, quantum spins S would have mean-field and Curie–Weiss temperatures (S + 1)/S times as large as these classical ones.", "With a U the couplings and magnons may still be too strong. Classical spins order too low, which can hide that in the temperature.", "The remaining notes are on the crystal's structure and ground state.", "In our tests on oxides of divalent Mn or Ni, the gap in r²SCAN with a U was mostly too narrow, by up to 1.8 eV.", "r²SCAN+U can choose the wrong magnetic order, or give one to a crystal that really has none."], "caution": "Some of these results are doubtful; see the notes after them.", "values": {"neel_temperature_K": null, "mean_field_temperature_K": null, "curie_weiss_temperature_K": -16, "model_keeps_the_order": false, "magnon_bandwidth_meV": null, "mean_spins_with_what_they_induce_μB": {"Mn": 5.0}, "chief_couplings": [{"pair": "Mn–Mn", "distance_Å": 3.33, "neighbours": 1, "spins": "parallel", "J_meV": 1.83}, {"pair": "Mn–Mn", "distance_Å": 3.56, "neighbours": 2, "spins": "opposed", "J_meV": -2.56}, {"pair": "Mn–Mn", "distance_Å": 5.24, "neighbours": 1, "spins": "parallel", "J_meV": -0.91}, {"pair": "Mn–Mn", "distance_Å": 5.5, "neighbours": 2, "spins": "opposed", "J_meV": 0.05}, {"pair": "Mn–Mn", "distance_Å": 5.55, "neighbours": 2, "spins": "parallel", "J_meV": -0.05}, {"pair": "Mn–Mn", "distance_Å": 6.68, "neighbours": 2, "spins": "opposed", "J_meV": -0.01}]}, "structure": {"cell": {"a": 7.203, "b": 10.587, "c": 5.548, "beta": 97.37}, "sites": [["Mn", "4e", 0.0172, 0.1446, 0.1201], ["Al", "4e", 0.3586, 0.1739, 0.5715], ["P", "4e", 0.2256, 0.5955, 0.9237], ["O", "4e", 0.092, 0.6801, 0.0472], ["O", "4e", 0.1247, 0.5448, 0.6819], ["O", "4e", 0.2689, 0.2319, 0.2857], ["O", "4e", 0.2852, 0.0157, 0.5945], ["O", "4e", 0.3968, 0.6729, 0.8767]], "relaxed_in": "r²SCAN+U (U = 1.7 eV on Mn)", "starting_structure": "a guess, made by putting other elements into another crystal's structure, and relaxing or resizing it with learned potentials"}, "ground_state": {"method": "r²SCAN+U", "program": "dft", "energy_above_hull_meV_per_atom": 0, "magnetic_order": "antiferromagnetic"}, "notes_on_the_results": {"notes": ["They are fitted to E = −Σ J e·e over pairs of unit vectors, so a positive J favours parallel spins. There are 7 couplings, out to 7.2 Å, which take in those of longer bonds. Of the couplings, 1 is too small to tell from none, and taken as none. The fit misses the energies by 0.01 meV per spin, where those energies span 6.1 meV per spin.", "All of one atom's couplings add up to: Mn +5.89 meV. In such a sum each counts as positive where it favours this order. In the model, parallel spins lie 5.1 meV per spin above this order, with the structure held.", "Cooled in UppASD, the model ends in a spiral or canted state, 0.05 meV per spin below this order. That gain is 1.7% of the cooled state's energy. In that state the Mn–Mn pairs at 3.56 Å that are opposed in this order have a mean cosine of −0.92, and the Mn–Mn pairs at 5.24 Å that are parallel in this order have a mean cosine of +0.23.", "In a classical Monte Carlo (UppASD) the cooled state orders at 4.1 K, against 23 K in mean field. Since that state isn't the collinear order that was calculated, neither of its temperatures is given as a value. In one direction its order has next to no stiffness, since its layers or chains are hardly coupled or since couplings cancel, and a lone layer or chain of such spins never quite orders. So the Monte Carlo's figure is only an estimate: the temperature at which the order spreads across the finite sample that was simulated, or across one of its layers. Whether and where the real crystal orders would depend on its anisotropy and on quantum fluctuations, which are left out."]}, "run_times": {"this_property": ["r²SCAN+U single point, 14 runs (spin-polarised): from 11 s (32 atoms, 24 k-points) to 36 s (64 atoms, 12 k-points) on 16 vCPUs (AMD EPYC), summing to 4.8 min.", "UppASD, classical Heisenberg Monte Carlo temperature scan with the model's ground state (4 spins and 20 couplings per cell, supercells of some thousands of spins): 43 s on 16 vCPUs (AMD EPYC).", "Together these used 87 vCPU-minutes."]}}